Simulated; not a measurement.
{"formula": "Ca3Pb(CO3)4", "space_group": "R32", "property": "electric field gradients and quadrupole couplings", "method": {"name": "r²SCAN", "program": "dft", "known_error": "In our tests on 74 crystals, 83 quadrupole couplings of various elements lay typically 10% from the measured ones, and within 25% four times in five, though small ones can be far off."}, "notes": ["The gradients are for atoms at rest. Vzz is the tensor's principal value of largest size. A coupling is the size of eQVzz/h, for the isotope's tabulated quadrupole moment Q (Stone, IAEA, INDC(NDS)-0833, 2021). A site's number counts its element's sites in the structure's order.", "Spin–orbit coupling is left out, which can move the gradients at and beside Pb. In our tests it moved some heavy elements' by next to nothing, and Bi's in Bi₂Se₃ by over half.", "We haven't compared a gradient at Pb with measurement, so the known error doesn't cover it.", "The remaining notes are on the crystal's structure and ground state.", "The gap in r²SCAN is typically 20 to 30% too narrow, by our tests.", "With spin–orbit coupling a gap in r²SCAN is usually too narrow, so it needn't be nearer the real one than the gap without."], "caution": "Some of these results are doubtful; see the notes after them.", "values": {"sites": {"Ca": {"Vzz_1e21_V_per_m2": -1.28, "asymmetry": 0.14, "isotope": "43Ca", "quadrupole_coupling_size_MHz": 1.26, "highest_NQR_line_MHz": 0.27}, "Pb": {"Vzz_1e21_V_per_m2": -7.84, "asymmetry": 0.0}, "C1": {"Vzz_1e21_V_per_m2": 3.19, "asymmetry": 0.0}, "C2": {"Vzz_1e21_V_per_m2": 3.05, "asymmetry": 0.0}, "O1": {"Vzz_1e21_V_per_m2": 12.1, "asymmetry": 0.97, "isotope": "17O", "quadrupole_coupling_size_MHz": 7.46, "highest_NQR_line_MHz": 1.98}, "O2": {"Vzz_1e21_V_per_m2": 12.3, "asymmetry": 0.99, "isotope": "17O", "quadrupole_coupling_size_MHz": 7.63, "highest_NQR_line_MHz": 2.02}, "O3": {"Vzz_1e21_V_per_m2": 11.9, "asymmetry": 0.95, "Vzz_axis": "at right angles to c (towards a neighbouring C)", "isotope": "17O", "quadrupole_coupling_size_MHz": 7.4, "highest_NQR_line_MHz": 1.97}}}, "structure": {"cell": {"a": 10.192, "c": 8.735}, "sites": [["Ca", "9d", 0.5339, 0, 0], ["Pb", "3a", 0, 0, 0], ["C", "3b", 0, 0, 0.5], ["C", "9e", 0.4658, 0, 0.5], ["O", "9e", 0.5919, 0, 0.5], ["O", "9e", 0.8738, 0, 0.5], ["O", "18f", 0.0067, 0.2074, 0.824]], "relaxed_in": "r²SCAN", "starting_structure": "a calculated one from the Alexandria database"}, "ground_state": {"method": "r²SCAN", "program": "dft", "energy_above_hull_meV_per_atom": 12, "magnetic_order": "none"}, "notes_on_the_results": {"notes": ["By Löwdin's projections, O1's p orbital along the axis of Vzz holds 1.43 electrons, and the two across it 1.74 each on average; O2's p orbital along the axis of Vzz holds 1.43 electrons, and the two across it 1.74 each on average; O3's p orbital along the axis of Vzz holds 1.43 electrons, and the two across it 1.73 each on average. These counts move charge from anions to cations, so they compare only between sites with like neighbours, and to about 0.03 electron. In our tests such counts followed large changes of a gradient, but not always those of about 10%.", "Where the asymmetry is near 1, Vzz's sign and axis say little."]}, "run_times": {"this_property": ["r²SCAN single point with electric field gradients (20 atoms, 160 k-points): 23 s on 4 vCPUs (Intel Xeon).", "r²SCAN single point (20 atoms, 160 k-points): 59 s on 4 vCPUs (Intel Xeon).", "Together these used 5.5 vCPU-minutes."]}}